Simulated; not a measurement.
{"formula": "Cs2LiSrBr5", "space_group": "Cmc2_1", "property": "electric field gradients and quadrupole couplings", "method": {"name": "r²SCAN+rVV10", "program": "dft", "known_error": "In our tests on 74 crystals, 83 quadrupole couplings of various elements lay typically 10% from the measured ones, and within 25% four times in five, though small ones can be far off."}, "notes": ["The gradients are for atoms at rest. Vzz is the tensor's principal value of largest size. A coupling is the size of eQVzz/h, for the isotope's tabulated quadrupole moment Q (Stone, IAEA, INDC(NDS)-0833, 2021). A site's number counts its element's sites in the structure's order.", "The remaining notes are on the crystal's structure and ground state.", "The gap of a halide in r²SCAN+rVV10 is typically 25 to 35% too narrow, by our tests."], "caution": "Some of these results are doubtful; see the notes after them.", "values": {"sites": {"Cs1": {"Vzz_1e21_V_per_m2": -5.54, "asymmetry": 0.56, "isotope": "133Cs", "quadrupole_coupling_size_MHz": 0.46, "highest_NQR_line_MHz": 0.095}, "Cs2": {"Vzz_1e21_V_per_m2": 3.49, "asymmetry": 0.16, "isotope": "133Cs", "quadrupole_coupling_size_MHz": 0.289, "highest_NQR_line_MHz": 0.062}, "Li": {"Vzz_1e21_V_per_m2": 0.103, "asymmetry": 0.44, "isotope": "7Li", "quadrupole_coupling_size_MHz": 0.099, "highest_NQR_line_MHz": 0.051}, "Sr": {"Vzz_1e21_V_per_m2": 3.35, "asymmetry": 0.83, "isotope": "87Sr", "quadrupole_coupling_size_MHz": 24.7, "highest_NQR_line_MHz": 3.88}, "Br1": {"Vzz_1e21_V_per_m2": -5.36, "asymmetry": 0.88, "Vzz_axis": "along c", "isotope": "79Br", "quadrupole_coupling_size_MHz": 40.0, "highest_NQR_line_MHz": 22.4}, "Br2": {"Vzz_1e21_V_per_m2": -6.43, "asymmetry": 0.61, "Vzz_axis": "at 86° to its shortest bond (to Sr)", "isotope": "79Br", "quadrupole_coupling_size_MHz": 48.0, "highest_NQR_line_MHz": 25.4}, "Br3": {"Vzz_1e21_V_per_m2": -2.74, "asymmetry": 0.58, "Vzz_axis": "at 44° to its shortest bond (to Li)", "isotope": "79Br", "quadrupole_coupling_size_MHz": 20.5, "highest_NQR_line_MHz": 10.8}, "Br4": {"Vzz_1e21_V_per_m2": 3.36, "asymmetry": 0.71, "Vzz_axis": "towards a neighbouring Sr", "isotope": "79Br", "quadrupole_coupling_size_MHz": 25.1, "highest_NQR_line_MHz": 13.6}, "Br5": {"Vzz_1e21_V_per_m2": 3.99, "asymmetry": 0.36, "Vzz_axis": "at 14° to its shortest bond (to Li)", "isotope": "79Br", "quadrupole_coupling_size_MHz": 29.8, "highest_NQR_line_MHz": 15.2}}}, "structure": {"cell": {"a": 4.613, "b": 19.676, "c": 14.626}, "sites": [["Cs", "4a", 0, 0.1111, 0], ["Cs", "4a", 0, 0.1315, 0.3562], ["Li", "4a", 0, 0.4551, 0.2603], ["Sr", "4a", 0, 0.1917, 0.6641], ["Br", "4a", 0, 0.037, 0.6791], ["Br", "4a", 0, 0.2989, 0.0277], ["Br", "4a", 0, 0.3208, 0.3047], ["Br", "4a", 0, 0.3425, 0.6762], ["Br", "4a", 0, 0.5059, 0.4119]], "relaxed_in": "r²SCAN+rVV10", "starting_structure": "a calculated one from the Alexandria database"}, "ground_state": {"method": "r²SCAN+rVV10", "program": "dft", "energy_above_hull_meV_per_atom": 26, "magnetic_order": "none"}, "notes_on_the_results": {"notes": ["By Löwdin's projections, Br1's p orbital along the axis of Vzz holds 1.88 electrons, and the two across it 1.85 each on average; Br2's p orbital along the axis of Vzz holds 1.83 electrons, and the two across it 1.80 each on average; Br5's p orbital along the axis of Vzz holds 1.87 electrons, and the two across it 1.82 each on average. These counts move charge from anions to cations, so they compare only between sites with like neighbours, and to about 0.03 electron. So small an imbalance says little about the gradient.", "Where the asymmetry is near 1, Vzz's sign and axis say little."]}, "run_times": {"this_property": ["r²SCAN+rVV10 single point with electric field gradients (18 atoms, 81 k-points): 22 s on 16 vCPUs (AMD EPYC).", "r²SCAN+rVV10 single point (18 atoms, 81 k-points): 22 s on 16 vCPUs (AMD EPYC).", "Together these used 12 vCPU-minutes."]}}